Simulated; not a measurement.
{"series": "CHNH2* → CHNH* + H*, on the clean faces of conductors", "what_changes": "the face", "about": "These values are gathered from the members' own records, and the series may have further members that aren't given here. A pair of members is compared in the methods that have both. The methods disagree on it if two put it in opposite orders, each by more than any stated margin, and it's otherwise too close to tell if one is within that margin. Signs are counted likewise. A percentage is null where the mean size is within the margin. Agreement between methods doesn't show that they're right.", "quantities": [{"quantity": "the reaction's energy, in eV", "methods_and_checks": ["Plane-wave PAW DFT. rev-vdW-DF2 made the structures and vibrations, from starts that learned potentials proposed, and r²SCAN+rVV10, optB88-vdW and RPBE are single points on those structures. optB88-vdW is close kin to rev-vdW-DF2, so their agreement shows little, and RPBE has no dispersion, so it binds large fragments too weakly. A star marks what is adsorbed. Each fragment is alone in its cell on a clean face, where a film that grows is crowded and rough. Energies are electronic, with no zero-point energy unless they say so. Against 9 binding energies of H, O and small molecules on Ru, Rh and Ir, derived from measurements, the mean absolute error was 0.33 eV (29% of the mean size) in rev-vdW-DF2, 0.49 (43%) in r²SCAN+rVV10, 0.33 (29%) in optB88-vdW and 0.29 (25%) in RPBE. In rev-vdW-DF2, all of them were too strong. RPBE's error is mostly that of NH₃ and two alkanes, which it binds too weakly or not at all. In rev-vdW-DF2, 7 differences between them of over 0.2 eV (0.61 on average) were 25% off, and 100% had the right sign. So rev-vdW-DF2 missed our pass mark (0.2 eV and 25%, with differences under 50% off and 85% right in sign). Trends between faces are barely tested. No measured case had a halogen, a precursor or a large ligand, or was on Mo or a compound."], "members": [{"member": "Al₃Sc(111)", "rev-vdW-DF2": -0.24, "r²SCAN+rVV10": -0.23, "optB88-vdW": -0.29, "RPBE": -0.09}, {"member": "Al₃Ta(110)", "rev-vdW-DF2": 0.21, "r²SCAN+rVV10": 0.28, "optB88-vdW": 0.11, "RPBE": 0.01}, {"member": "Al₃Ti(110)", "rev-vdW-DF2": -0.3, "r²SCAN+rVV10": -0.23, "optB88-vdW": -0.32, "RPBE": -0.08}, {"member": "C49-TiSi₂(021)", "rev-vdW-DF2": -0.26, "r²SCAN+rVV10": -0.3, "optB88-vdW": -0.31, "RPBE": -0.28}, {"member": "C54-TiSi₂(111)", "rev-vdW-DF2": -0.45, "r²SCAN+rVV10": -0.47, "optB88-vdW": -0.49, "RPBE": -0.34}, {"member": "C54-TiSi₂(131)", "rev-vdW-DF2": -0.08, "r²SCAN+rVV10": -0.04, "optB88-vdW": -0.09, "RPBE": -0.01}, {"member": "Co(0001)", "rev-vdW-DF2": -0.52, "r²SCAN+rVV10": -0.69, "optB88-vdW": -0.49, "RPBE": -0.4}, {"member": "CoAl(110)", "rev-vdW-DF2": -0.98, "r²SCAN+rVV10": -1.04, "optB88-vdW": -0.99, "RPBE": -0.85}, {"member": "CoSi(100)", "rev-vdW-DF2": 0.25, "r²SCAN+rVV10": 0.31, "optB88-vdW": 0.19, "RPBE": 0.21}, {"member": "CoSi₂(110)", "rev-vdW-DF2": -0.1, "r²SCAN+rVV10": -0.11, "optB88-vdW": -0.2, "RPBE": -0.13}, {"member": "CoSi₂(111)", "rev-vdW-DF2": -0.33, "r²SCAN+rVV10": -0.53, "optB88-vdW": -0.3, "RPBE": -0.25}, {"member": "CsCl-type RuSi(110)", "rev-vdW-DF2": 0.13, "r²SCAN+rVV10": 0.19, "optB88-vdW": 0.15, "RPBE": 0.32}, {"member": "Cu(111)", "rev-vdW-DF2": 0.1, "r²SCAN+rVV10": -0.12, "optB88-vdW": 0.12, "RPBE": 0.28}, {"member": "D0₂₃-ZrAl₃(110)", "rev-vdW-DF2": -0.57, "r²SCAN+rVV10": -0.53, "optB88-vdW": -0.59, "RPBE": -0.43}, {"member": "HfN(100)", "rev-vdW-DF2": -0.98, "r²SCAN+rVV10": -1.1, "optB88-vdW": -1.13, "RPBE": -1.17}, {"member": "HfSi(210)", "rev-vdW-DF2": 0.22, "r²SCAN+rVV10": 0.29, "optB88-vdW": 0.2, "RPBE": 0.33}, {"member": "Ir(111)", "rev-vdW-DF2": 0.12, "r²SCAN+rVV10": 0.09, "optB88-vdW": 0.06, "RPBE": 0.09}, {"member": "IrAl(110)", "rev-vdW-DF2": -0.24, "r²SCAN+rVV10": -0.34, "optB88-vdW": -0.18, "RPBE": 0.02}, {"member": "IrSi(011)", "rev-vdW-DF2": -0.36, "r²SCAN+rVV10": -0.45, "optB88-vdW": -0.35, "RPBE": -0.34}, {"member": "MnP-type RhSi(011)", "rev-vdW-DF2": -0.15, "r²SCAN+rVV10": -0.21, "optB88-vdW": -0.17, "RPBE": -0.03}, {"member": "Mo(110)", "rev-vdW-DF2": -1.14, "r²SCAN+rVV10": -1.28, "optB88-vdW": -1.13, "RPBE": -1.03}, {"member": "Mo(111)", "rev-vdW-DF2": -0.66, "r²SCAN+rVV10": -0.79, "optB88-vdW": -0.58, "RPBE": -0.4}, {"member": "Mo(321)", "rev-vdW-DF2": -1.09, "r²SCAN+rVV10": -1.26, "optB88-vdW": -1.04, "RPBE": -0.89}, {"member": "Mo₃Si(110)", "rev-vdW-DF2": 0.34, "r²SCAN+rVV10": 0.37, "optB88-vdW": 0.41, "RPBE": 0.49}, {"member": "Mo₅Si₃(110)", "rev-vdW-DF2": -0.44, "r²SCAN+rVV10": -0.39, "optB88-vdW": -0.44, "RPBE": -0.25}, {"member": "NbSi₂(10-12)", "note": "CHNH2* moves an atom of the slab by 1.05 Å, so it doesn't simply lie on the face as that was cut.", "rev-vdW-DF2": -0.37, "r²SCAN+rVV10": -0.38, "optB88-vdW": -0.33, "RPBE": -0.35}, {"member": "Ni(111)", "rev-vdW-DF2": -0.38, "r²SCAN+rVV10": -0.47, "optB88-vdW": -0.33, "RPBE": -0.24}, {"member": "NiAl(100)", "rev-vdW-DF2": -0.93, "r²SCAN+rVV10": -0.96, "optB88-vdW": -1.01, "RPBE": -0.83}, {"member": "NiAl(110)", "rev-vdW-DF2": -0.26, "r²SCAN+rVV10": -0.44, "optB88-vdW": -0.17, "RPBE": -0.13}, {"member": "NiSi(010)", "rev-vdW-DF2": -0.16, "r²SCAN+rVV10": -0.25, "optB88-vdW": -0.19, "RPBE": -0.11}, {"member": "NiSi(111)", "rev-vdW-DF2": -0.34, "r²SCAN+rVV10": -0.37, "optB88-vdW": -0.38, "RPBE": -0.2}, {"member": "NiSi₂(111)", "rev-vdW-DF2": -0.06, "r²SCAN+rVV10": -0.11, "optB88-vdW": -0.09, "RPBE": 0.08}, {"member": "Ni₂Al₃(10-11)", "rev-vdW-DF2": -0.81, "r²SCAN+rVV10": -0.95, "optB88-vdW": -0.89, "RPBE": -0.59}, {"member": "Pt(111)", "rev-vdW-DF2": 0.17, "r²SCAN+rVV10": 0.15, "optB88-vdW": 0.17, "RPBE": 0.15}, {"member": "PtSi(011)", "rev-vdW-DF2": -0.18, "r²SCAN+rVV10": -0.34, "optB88-vdW": -0.16, "RPBE": -0.1}, {"member": "Rh(111)", "rev-vdW-DF2": -0.09, "r²SCAN+rVV10": -0.18, "optB88-vdW": -0.03, "RPBE": 0.01}, {"member": "RhAl(110)", "rev-vdW-DF2": -0.4, "r²SCAN+rVV10": -0.51, "optB88-vdW": -0.34, "RPBE": -0.12}, {"member": "Ru(0001)", "rev-vdW-DF2": -0.46, "r²SCAN+rVV10": -0.54, "optB88-vdW": -0.41, "RPBE": -0.37}, {"member": "Ru(10-11)", "rev-vdW-DF2": -0.77, "r²SCAN+rVV10": -0.85, "optB88-vdW": -0.73, "RPBE": -0.62}, {"member": "Ru(10-15)", "rev-vdW-DF2": -0.69, "r²SCAN+rVV10": -0.8, "optB88-vdW": -0.58, "RPBE": -0.4}, {"member": "RuAl(100)", "rev-vdW-DF2": -0.53, "r²SCAN+rVV10": -0.26, "optB88-vdW": -0.7, "RPBE": -0.76}, {"member": "RuAl(110)", "rev-vdW-DF2": -0.7, "r²SCAN+rVV10": -0.81, "optB88-vdW": -0.67, "RPBE": -0.58}, {"member": "ScSi(010)", "rev-vdW-DF2": -0.76, "r²SCAN+rVV10": -0.8, "optB88-vdW": -0.81, "RPBE": -0.63}, {"member": "TaSi₂(10-12)", "note": "CHNH2* moves an atom of the slab by 1.07 Å, so it doesn't simply lie on the face as that was cut.", "rev-vdW-DF2": -0.31, "r²SCAN+rVV10": -0.36, "optB88-vdW": -0.25, "RPBE": -0.2}, {"member": "TiN(100)", "rev-vdW-DF2": 0.29, "r²SCAN+rVV10": 0.1, "optB88-vdW": 0.08, "RPBE": 0.05}, {"member": "TiSi(210)", "rev-vdW-DF2": 0.27, "r²SCAN+rVV10": 0.32, "optB88-vdW": 0.24, "RPBE": 0.38}, {"member": "Ti₅Si₃(0001)", "note": "CHNH2* has no spin in r²SCAN+rVV10, which would make the slab a stronger magnet. Its energy includes rev-vdW-DF2's change with spin less the clean slab's, of -0.02 eV. CHNH2* had the program's warning on its electronic state: unconfirmed state. CHNH* has no spin in r²SCAN+rVV10, which would make the slab a stronger magnet. Its energy includes rev-vdW-DF2's change with spin less the clean slab's, of -0.01 eV. CHNH* had the program's warning on its electronic state: unconfirmed state. H* has no spin in r²SCAN+rVV10, which would make the slab a stronger magnet. Its energy includes rev-vdW-DF2's change with spin less the clean slab's, of -0.03 eV. H* had the program's warning on its electronic state: changed order, unconfirmed state.", "rev-vdW-DF2": -1.74, "r²SCAN+rVV10": -1.79, "optB88-vdW": -1.73, "RPBE": -1.5}, {"member": "W(110)", "rev-vdW-DF2": -1.15, "r²SCAN+rVV10": -1.38, "optB88-vdW": -1.1, "RPBE": -1.06}, {"member": "ZrSi₂(021)", "rev-vdW-DF2": -0.26, "r²SCAN+rVV10": -0.3, "optB88-vdW": -0.32, "RPBE": -0.29}, {"member": "hexagonal MoSi₂(10-11)", "rev-vdW-DF2": -0.64, "r²SCAN+rVV10": -0.66, "optB88-vdW": -0.69, "RPBE": -0.42}, {"member": "tetragonal MoSi₂(110)", "rev-vdW-DF2": -0.65, "r²SCAN+rVV10": -0.64, "optB88-vdW": -0.65, "RPBE": -0.47}, {"member": "tetragonal MoSi₂(112)", "note": "CHNH2* moves distant atoms of the slab by up to 0.43 Å, so its energy may include a change of the face itself.", "rev-vdW-DF2": -0.22, "r²SCAN+rVV10": -0.29, "optB88-vdW": -0.26, "RPBE": -0.15}, {"member": "tetragonal WSi₂(112)", "note": "CHNH2* moves distant atoms of the slab by up to 0.44 Å, so its energy may include a change of the face itself.", "rev-vdW-DF2": -0.33, "r²SCAN+rVV10": -0.41, "optB88-vdW": -0.35, "RPBE": -0.32}, {"member": "β-Mo₂N(001)", "rev-vdW-DF2": -0.64, "r²SCAN+rVV10": -0.59, "optB88-vdW": -0.57, "RPBE": -0.48}, {"member": "γ-TiAl(110)", "rev-vdW-DF2": -0.67, "r²SCAN+rVV10": -0.65, "optB88-vdW": -0.71, "RPBE": -0.42}, {"member": "δ-Ni₂Si(100)", "rev-vdW-DF2": -0.14, "r²SCAN+rVV10": -0.12, "optB88-vdW": -0.14, "RPBE": -0.18}, {"member": "ε-TaN(10-11)", "rev-vdW-DF2": -1.36, "r²SCAN+rVV10": -1.51, "optB88-vdW": -1.36, "RPBE": -1.13}, {"member": "η₂-CuAl(001)", "rev-vdW-DF2": -0.16, "r²SCAN+rVV10": -0.17, "optB88-vdW": -0.24, "RPBE": -0.21}, {"member": "θ-CuAl₂(001)", "rev-vdW-DF2": 0.43, "r²SCAN+rVV10": 0.65, "optB88-vdW": 0.32, "RPBE": 0.42}, {"member": "θ-CuAl₂(101)", "rev-vdW-DF2": -0.18, "r²SCAN+rVV10": -0.37, "optB88-vdW": -0.2, "RPBE": -0.15}], "agreement": {"margin": 0.05, "all methods but RPBE": {"on_each_member's_sign": {"agree": 57, "disagree": 1, "too_close_to_tell": 2}, "on_each_pair's_order": {"agree": 1463, "disagree": 72, "too_close_to_tell": 235}}, "all methods": {"on_each_member's_sign": {"agree": 52, "disagree": 2, "too_close_to_tell": 6}, "on_each_pair's_order": {"agree": 1397, "disagree": 129, "too_close_to_tell": 244}}, "r²SCAN+rVV10 against rev-vdW-DF2": {"on_each_member's_sign": {"agree": 58, "disagree": 1, "too_close_to_tell": 1}, "on_each_pair's_order": {"agree": 1540, "disagree": 34, "too_close_to_tell": 196}, "mean_difference": -0.0487, "mean_absolute_difference_as_percent_of_the_mean_size": 18.7, "mean_absolute_difference_in_changes_between_members_as_percent_of_their_mean_size": 21.8}, "optB88-vdW against rev-vdW-DF2": {"on_each_member's_sign": {"agree": 59, "disagree": 0, "too_close_to_tell": 1}, "on_each_pair's_order": {"agree": 1559, "disagree": 10, "too_close_to_tell": 201}, "mean_difference": -0.0122, "mean_absolute_difference_as_percent_of_the_mean_size": 10.7, "mean_absolute_difference_in_changes_between_members_as_percent_of_their_mean_size": 14.2}, "RPBE against rev-vdW-DF2": {"on_each_member's_sign": {"agree": 53, "disagree": 1, "too_close_to_tell": 6}, "on_each_pair's_order": {"agree": 1494, "disagree": 53, "too_close_to_tell": 223}, "mean_difference": 0.0927, "mean_absolute_difference_as_percent_of_the_mean_size": 28.2, "mean_absolute_difference_in_changes_between_members_as_percent_of_their_mean_size": 26.7}}}, {"quantity": "the barrier, as the rise from the reactants to the highest of them, the top and the products, in eV", "methods_and_checks": ["Plane-wave PAW DFT. rev-vdW-DF2 made the structures and vibrations, from starts that learned potentials proposed, and r²SCAN+rVV10, optB88-vdW and RPBE are single points on those structures. optB88-vdW is close kin to rev-vdW-DF2, so their agreement shows little, and RPBE has no dispersion, so it binds large fragments too weakly. A star marks what is adsorbed. Each fragment is alone in its cell on a clean face, where a film that grows is crowded and rough. Energies are electronic, with no zero-point energy unless they say so. Against 15 barriers of small molecules on Ru, Rh, Ir and NiAl, derived from measurements (three are those of functionals that match molecular beams, one of them RPBE), the mean absolute error was 0.41 eV (46% of the mean size) in rev-vdW-DF2, 0.50 (55%) in r²SCAN+rVV10, 0.35 (39%) in optB88-vdW and 0.16 (18%) in RPBE. On average rev-vdW-DF2 put the 7 from the gas 0.56 eV (77%) too low, the 5 splittings on the surface 0.29 eV (31%) too low and the 3 recombinations 0.28 eV (22%) too high. In rev-vdW-DF2, 29 differences between them of over 0.2 eV (0.87 on average) were 58% off, and 86% had the right sign. So rev-vdW-DF2 missed our pass mark (0.2 eV and 25%, with differences under 50% off and 85% right in sign). RPBE met it. Trends between faces are barely tested. No measured case had a halogen, a precursor or a large ligand, or was on Mo or a silicide."], "members": [{"member": "Al₃Sc(111)", "rev-vdW-DF2": 1.17, "r²SCAN+rVV10": 1.27, "optB88-vdW": 1.2, "RPBE": 1.23}, {"member": "Al₃Ta(110)", "rev-vdW-DF2": 1.37, "r²SCAN+rVV10": 1.58, "optB88-vdW": 1.39, "RPBE": 1.45}, {"member": "Al₃Ti(110)", "rev-vdW-DF2": 0.89, "r²SCAN+rVV10": 0.99, "optB88-vdW": 0.92, "RPBE": 1.05}, {"member": "C49-TiSi₂(021)", "note": "The top moves an atom of the slab by 1.21 Å, so it doesn't simply lie on the face as that was cut.", "rev-vdW-DF2": 0.92, "r²SCAN+rVV10": 0.96, "optB88-vdW": 0.88, "RPBE": 1.04}, {"member": "C54-TiSi₂(111)", "rev-vdW-DF2": 1.01, "r²SCAN+rVV10": 1.08, "optB88-vdW": 1.04, "RPBE": 1.12}, {"member": "C54-TiSi₂(131)", "rev-vdW-DF2": 1.03, "r²SCAN+rVV10": 1.1, "optB88-vdW": 1.06, "RPBE": 1.08}, {"member": "Co(0001)", "rev-vdW-DF2": 0.86, "r²SCAN+rVV10": 0.95, "optB88-vdW": 0.88, "RPBE": 0.94}, {"member": "CoAl(110)", "rev-vdW-DF2": 0.81, "r²SCAN+rVV10": 0.82, "optB88-vdW": 0.82, "RPBE": 0.84}, {"member": "CoSi(100)", "rev-vdW-DF2": 1.08, "r²SCAN+rVV10": 1.2, "optB88-vdW": 1.12, "RPBE": 1.16}, {"member": "CoSi₂(110)", "rev-vdW-DF2": 0.92, "r²SCAN+rVV10": 0.98, "optB88-vdW": 0.98, "RPBE": 1.05}, {"member": "CoSi₂(111)", "rev-vdW-DF2": 0.98, "r²SCAN+rVV10": 1.04, "optB88-vdW": 0.95, "RPBE": 0.85}, {"member": "CsCl-type RuSi(110)", "rev-vdW-DF2": 1.15, "r²SCAN+rVV10": 1.25, "optB88-vdW": 1.18, "RPBE": 1.2}, {"member": "Cu(111)", "rev-vdW-DF2": 1.12, "r²SCAN+rVV10": 1.12, "optB88-vdW": 1.13, "RPBE": 1.15}, {"member": "D0₂₃-ZrAl₃(110)", "rev-vdW-DF2": 0.93, "r²SCAN+rVV10": 1.05, "optB88-vdW": 0.99, "RPBE": 1.09}, {"member": "HfN(100)", "rev-vdW-DF2": 0.54, "r²SCAN+rVV10": 0.61, "optB88-vdW": 0.51, "RPBE": 0.5}, {"member": "HfSi(210)", "rev-vdW-DF2": 1.38, "r²SCAN+rVV10": 1.5, "optB88-vdW": 1.42, "RPBE": 1.45}, {"member": "Ir(111)", "rev-vdW-DF2": 1.14, "r²SCAN+rVV10": 1.24, "optB88-vdW": 1.18, "RPBE": 1.2}, {"member": "IrAl(110)", "rev-vdW-DF2": 0.91, "r²SCAN+rVV10": 0.97, "optB88-vdW": 0.94, "RPBE": 1.05}, {"member": "IrSi(011)", "rev-vdW-DF2": 0.81, "r²SCAN+rVV10": 0.78, "optB88-vdW": 0.93, "RPBE": 0.88}, {"member": "MnP-type RhSi(011)", "rev-vdW-DF2": 0.76, "r²SCAN+rVV10": 0.8, "optB88-vdW": 0.78, "RPBE": 0.76}, {"member": "Mo(110)", "rev-vdW-DF2": 0.73, "r²SCAN+rVV10": 0.76, "optB88-vdW": 0.74, "RPBE": 0.82}, {"member": "Mo(111)", "rev-vdW-DF2": 0.74, "r²SCAN+rVV10": 0.81, "optB88-vdW": 0.79, "RPBE": 0.84}, {"member": "Mo(321)", "rev-vdW-DF2": 0.77, "r²SCAN+rVV10": 0.79, "optB88-vdW": 0.85, "RPBE": 1.0}, {"member": "Mo₃Si(110)", "rev-vdW-DF2": 1.18, "r²SCAN+rVV10": 1.28, "optB88-vdW": 1.2, "RPBE": 1.23}, {"member": "Mo₅Si₃(110)", "rev-vdW-DF2": 1.23, "r²SCAN+rVV10": 1.4, "optB88-vdW": 1.24, "RPBE": 1.37}, {"member": "NbSi₂(10-12)", "note": "CHNH2* moves an atom of the slab by 1.05 Å, so it doesn't simply lie on the face as that was cut. The top moves an atom of the slab by 1.06 Å, so it doesn't simply lie on the face as that was cut.", "rev-vdW-DF2": 0.99, "r²SCAN+rVV10": 1.08, "optB88-vdW": 1.0, "RPBE": 1.03}, {"member": "Ni(111)", "rev-vdW-DF2": 0.9, "r²SCAN+rVV10": 1.03, "optB88-vdW": 0.94, "RPBE": 0.98}, {"member": "NiAl(100)", "rev-vdW-DF2": 0.87, "r²SCAN+rVV10": 1.02, "optB88-vdW": 0.86, "RPBE": 0.93}, {"member": "NiAl(110)", "rev-vdW-DF2": 1.01, "r²SCAN+rVV10": 1.07, "optB88-vdW": 1.04, "RPBE": 1.09}, {"member": "NiSi(010)", "rev-vdW-DF2": 0.85, "r²SCAN+rVV10": 0.89, "optB88-vdW": 0.88, "RPBE": 0.92}, {"member": "NiSi(111)", "rev-vdW-DF2": 1.0, "r²SCAN+rVV10": 1.07, "optB88-vdW": 1.04, "RPBE": 1.06}, {"member": "NiSi₂(111)", "rev-vdW-DF2": 0.75, "r²SCAN+rVV10": 0.78, "optB88-vdW": 0.72, "RPBE": 0.74}, {"member": "Ni₂Al₃(10-11)", "rev-vdW-DF2": 1.05, "r²SCAN+rVV10": 1.17, "optB88-vdW": 1.06, "RPBE": 1.16}, {"member": "Pt(111)", "rev-vdW-DF2": 0.97, "r²SCAN+rVV10": 1.03, "optB88-vdW": 0.99, "RPBE": 1.02}, {"member": "PtSi(011)", "rev-vdW-DF2": 0.85, "r²SCAN+rVV10": 0.87, "optB88-vdW": 0.85, "RPBE": 0.77}, {"member": "Rh(111)", "rev-vdW-DF2": 1.01, "r²SCAN+rVV10": 1.07, "optB88-vdW": 1.04, "RPBE": 1.07}, {"member": "RhAl(110)", "rev-vdW-DF2": 0.83, "r²SCAN+rVV10": 0.87, "optB88-vdW": 0.86, "RPBE": 0.89}, {"member": "Ru(0001)", "rev-vdW-DF2": 1.02, "r²SCAN+rVV10": 1.03, "optB88-vdW": 1.08, "RPBE": 1.11}, {"member": "Ru(10-11)", "rev-vdW-DF2": 0.67, "r²SCAN+rVV10": 0.68, "optB88-vdW": 0.72, "RPBE": 0.82}, {"member": "Ru(10-15)", "rev-vdW-DF2": 0.71, "r²SCAN+rVV10": 0.72, "optB88-vdW": 0.8, "RPBE": 1.01}, {"member": "RuAl(100)", "rev-vdW-DF2": 0.83, "r²SCAN+rVV10": 1.12, "optB88-vdW": 0.76, "RPBE": 0.69}, {"member": "RuAl(110)", "rev-vdW-DF2": 0.93, "r²SCAN+rVV10": 0.96, "optB88-vdW": 1.01, "RPBE": 0.98}, {"member": "ScSi(010)", "rev-vdW-DF2": 0.81, "r²SCAN+rVV10": 0.89, "optB88-vdW": 0.83, "RPBE": 0.84}, {"member": "TaSi₂(10-12)", "note": "CHNH2* moves an atom of the slab by 1.07 Å, so it doesn't simply lie on the face as that was cut. The top moves an atom of the slab by 1.08 Å, so it doesn't simply lie on the face as that was cut.", "rev-vdW-DF2": 0.99, "r²SCAN+rVV10": 1.08, "optB88-vdW": 1.01, "RPBE": 1.03}, {"member": "TiN(100)", "rev-vdW-DF2": 1.05, "r²SCAN+rVV10": 1.09, "optB88-vdW": 0.99, "RPBE": 0.8}, {"member": "TiSi(210)", "rev-vdW-DF2": 1.25, "r²SCAN+rVV10": 1.36, "optB88-vdW": 1.29, "RPBE": 1.32}, {"member": "Ti₅Si₃(0001)", "note": "CHNH2* has no spin in r²SCAN+rVV10, which would make the slab a stronger magnet. Its energy includes rev-vdW-DF2's change with spin less the clean slab's, of -0.02 eV. CHNH2* had the program's warning on its electronic state: unconfirmed state. CHNH* has no spin in r²SCAN+rVV10, which would make the slab a stronger magnet. Its energy includes rev-vdW-DF2's change with spin less the clean slab's, of -0.01 eV. CHNH* had the program's warning on its electronic state: unconfirmed state. H* has no spin in r²SCAN+rVV10, which would make the slab a stronger magnet. Its energy includes rev-vdW-DF2's change with spin less the clean slab's, of -0.03 eV. H* had the program's warning on its electronic state: changed order, unconfirmed state. The top has no spin in r²SCAN+rVV10, which would make the slab a stronger magnet. Its energy includes rev-vdW-DF2's change with spin less the clean slab's, of -0.03 eV. The top had the program's warning on its electronic state: changed order, unconfirmed state.", "rev-vdW-DF2": 1.11, "r²SCAN+rVV10": 1.2, "optB88-vdW": 1.15, "RPBE": 1.23}, {"member": "W(110)", "rev-vdW-DF2": 0.74, "r²SCAN+rVV10": 0.76, "optB88-vdW": 0.77, "RPBE": 0.84}, {"member": "ZrSi₂(021)", "rev-vdW-DF2": 0.82, "r²SCAN+rVV10": 0.89, "optB88-vdW": 0.84, "RPBE": 0.88}, {"member": "hexagonal MoSi₂(10-11)", "rev-vdW-DF2": 0.96, "r²SCAN+rVV10": 1.0, "optB88-vdW": 1.0, "RPBE": 1.08}, {"member": "tetragonal MoSi₂(110)", "rev-vdW-DF2": 0.94, "r²SCAN+rVV10": 1.02, "optB88-vdW": 0.98, "RPBE": 1.11}, {"member": "tetragonal MoSi₂(112)", "note": "CHNH2* moves distant atoms of the slab by up to 0.43 Å, so its energy may include a change of the face itself.", "rev-vdW-DF2": 0.99, "r²SCAN+rVV10": 1.02, "optB88-vdW": 1.0, "RPBE": 1.18}, {"member": "tetragonal WSi₂(112)", "note": "CHNH2* moves distant atoms of the slab by up to 0.44 Å, so its energy may include a change of the face itself.", "rev-vdW-DF2": 0.92, "r²SCAN+rVV10": 0.95, "optB88-vdW": 0.93, "RPBE": 0.79}, {"member": "β-Mo₂N(001)", "rev-vdW-DF2": 0.72, "r²SCAN+rVV10": 0.81, "optB88-vdW": 0.76, "RPBE": 0.84}, {"member": "γ-TiAl(110)", "rev-vdW-DF2": 0.89, "r²SCAN+rVV10": 0.99, "optB88-vdW": 0.86, "RPBE": 1.01}, {"member": "δ-Ni₂Si(100)", "rev-vdW-DF2": 0.85, "r²SCAN+rVV10": 0.89, "optB88-vdW": 0.91, "RPBE": 0.84}, {"member": "ε-TaN(10-11)", "rev-vdW-DF2": 0.73, "r²SCAN+rVV10": 0.76, "optB88-vdW": 0.79, "RPBE": 0.89}, {"member": "η₂-CuAl(001)", "rev-vdW-DF2": 0.98, "r²SCAN+rVV10": 1.08, "optB88-vdW": 0.99, "RPBE": 1.0}, {"member": "θ-CuAl₂(001)", "rev-vdW-DF2": 1.35, "r²SCAN+rVV10": 1.46, "optB88-vdW": 1.38, "RPBE": 1.46}, {"member": "θ-CuAl₂(101)", "rev-vdW-DF2": 1.02, "r²SCAN+rVV10": 1.06, "optB88-vdW": 1.06, "RPBE": 1.09}], "agreement": {"margin": 0.05, "all methods but RPBE": {"on_each_member's_sign": {"agree": 60, "disagree": 0}, "on_each_pair's_order": {"agree": 1261, "disagree": 39, "too_close_to_tell": 470}}, "all methods": {"on_each_member's_sign": {"agree": 60, "disagree": 0}, "on_each_pair's_order": {"agree": 1099, "disagree": 138, "too_close_to_tell": 533}}, "r²SCAN+rVV10 against rev-vdW-DF2": {"on_each_member's_sign": {"agree": 60, "disagree": 0}, "on_each_pair's_order": {"agree": 1350, "disagree": 17, "too_close_to_tell": 403}, "mean_difference": 0.0718, "mean_absolute_difference_as_percent_of_the_mean_size": 7.7, "mean_absolute_difference_in_changes_between_members_as_percent_of_their_mean_size": 28.3}, "optB88-vdW against rev-vdW-DF2": {"on_each_member's_sign": {"agree": 60, "disagree": 0}, "on_each_pair's_order": {"agree": 1354, "disagree": 3, "too_close_to_tell": 413}, "mean_difference": 0.0253, "mean_absolute_difference_as_percent_of_the_mean_size": 3.7, "mean_absolute_difference_in_changes_between_members_as_percent_of_their_mean_size": 18.1}, "RPBE against rev-vdW-DF2": {"on_each_member's_sign": {"agree": 60, "disagree": 0}, "on_each_pair's_order": {"agree": 1199, "disagree": 76, "too_close_to_tell": 495}, "mean_difference": 0.0677, "mean_absolute_difference_as_percent_of_the_mean_size": 9.9, "mean_absolute_difference_in_changes_between_members_as_percent_of_their_mean_size": 46.2}}}]}